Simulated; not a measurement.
{"formula": "La6Bi3As2Te", "space_group": "C2/m", "property": "relaxed structure and formation energy", "method": {"name": "r²SCAN+rVV10", "program": "dft"}, "notes": ["A learned potential took the relaxation's first steps, and DFT finished it. No distortion of lower symmetry was looked for, except any that an order of spins or orbitals brings, so the crystal may be unstable against one.", "The values with spin–orbit coupling rest on a further run, with no atom moved. All the others leave it out.", "The hull is built from a list of measured and predicted phases of these elements, in the same method. Most of those were relaxed by a learned potential and then loosely by DFT, which in a few left the potential's cell as it was.", "Without spin–orbit coupling, which lowers free atoms of Tl, Pb, Bi and Po, the cohesive energy is too high.", "The states at the Fermi level are averaged over about 0.1 eV.", "A label such as La1 counts that element's sites, in the structure's order.", "The formation energy is relative to double hcp La, rhombohedral Bi, grey As and trigonal Te.", "Our list of phases has no other structure of this formula, so none was compared."], "structure": {"cell": {"a": 19.846, "b": 4.547, "c": 9.143, "beta": 103.24}, "sites": [["La", "4i", 0.1697, 0, 0.5995], ["La", "4i", 0.1714, 0, 0.073], ["La", "4i", 0.4929, 0, 0.2434], ["Bi", "2a", 0, 0, 0], ["Bi", "4i", 0.3369, 0, 0.6669], ["As", "4i", 0.3325, 0, 0.1662], ["Te", "2c", 0, 0, 0.5]], "relaxed_in": "r²SCAN+rVV10", "before_relaxation": {"source": "a calculated one from the Alexandria database", "space_group": "C2/m", "cell": {"a": 19.919, "b": 4.563, "c": 9.173, "beta": 103.27}, "sites": [["La", "4i", 0.1696, 0, 0.6001], ["La", "4i", 0.1716, 0, 0.0725], ["La", "4i", 0.4926, 0, 0.2444], ["Bi", "2a", 0, 0, 0], ["Bi", "4i", 0.3371, 0, 0.667], ["As", "4i", 0.3322, 0, 0.1659], ["Te", "2c", 0, 0, 0.5]]}}, "values": {"formation_energy_eV_per_atom": -1.574, "energy_above_hull_meV_per_atom": 26, "cohesive_energy_eV_per_atom": 5.04, "band_gap_eV": 0.0, "states_at_fermi_level_per_eV_per_atom": 0.24, "unenhanced_sommerfeld_coefficient_mJ_per_K2_per_mol_of_atoms": 0.57, "density_g_per_cm3": 7.19, "volume_Å3_per_atom": 33.46, "magnetic_order": "none", "formation_energy_with_spin_orbit_eV_per_atom": -1.569, "band_gap_with_spin_orbit_eV": 0.0, "states_at_fermi_level_with_spin_orbit_per_eV_per_atom": 0.25, "dimensions_of_bonding": 3, "is_polar": false, "nearest_neighbours_Å": {"La–As": 3.1, "La–Bi": 3.21, "La–Te": 3.25}, "neighbours": {"La1": "2 As at 3.13 Å, 3 Bi (1 at 3.23 and 2 at 3.31 Å) and 1 Te at 3.28 Å", "La2": "3 As (1 at 3.11 and 2 at 3.14 Å) and 3 Bi (1 at 3.31 and 2 at 3.32 Å)", "La3": "1 As at 3.10 Å, 3 Bi (2 at 3.21 and 1 at 3.29 Å) and 2 Te at 3.25 Å", "Bi1": "6 La (4 at 3.21 and 2 at 3.31 Å) [octahedron, angles 86 to 94°]", "Bi2": "6 La at 3.23 to 3.32 Å [octahedron, angles 85 to 93°]", "As": "6 La at 3.10 to 3.14 Å [AsLa₆ octahedron, angles 87 to 93°]", "Te": "6 La (4 at 3.25 and 2 at 3.28 Å) [TeLa₆ octahedron, angles 86 to 94°]"}, "lowest_mixture_of_other_formulas": [{"formula": "LaBi", "space_group": "Fm-3m", "share_of_atoms": 0.5, "formation_energy_eV_per_atom": -1.305, "structure_is_from": "the Materials Project"}, {"formula": "La3As2Te", "space_group": "P-3m1", "share_of_atoms": 0.5, "formation_energy_eV_per_atom": -1.896, "structure_is_from": "OQMD"}], "energy_above_that_mixture_meV_per_atom": 26}, "notes_on_the_results": {"notes": ["Through its 2 As and 1 Te, La1 shares edges with 3 La, and corners with 9 La (La–As/Te–La 91 to 180°). Through its 3 As, La2 shares edges with 3 La, and corners with 9 La (La–As–La 91 to 178°). Through its 1 As and 2 Te, La3 shares edges with 3 La, and corners with 9 La (La–As/Te–La 89 to 180°). That count leaves out Bi.", "No lower state came from starting with parallel spins."], "on_the_method": {"known_error": "On compounds with a large volume per atom in our tests, it missed measured formation enthalpies by 0.06 eV per atom and volumes by 1.7% on average. Its competing phases and elements may have used any of our builds. Put on one zero, their energies agreed within 0.13 meV per atom in nine of ten, but about one magnetic run in fifty ended in another state."}}, "run_times": {"relaxation_and_ground_state": ["The learned potential PET-MAD, first guess at the structure, which DFT may not use (12 atoms): 17 s on 4 vCPUs (AMD EPYC).", "r²SCAN+rVV10 single point (12 atoms, 24 k-points, spin-polarised): 20 s on 4 vCPUs (AMD EPYC).", "r²SCAN+rVV10 single point, 4 runs (12 atoms): from 10 s (96 k-points, light settings) to 21 s (240 k-points) on 16 vCPUs (AMD EPYC), summing to 59 s.", "r²SCAN+rVV10 relaxation (12 atoms, 96 k-points, 4 steps): 25 s on 16 vCPUs (AMD EPYC).", "r²SCAN+rVV10 single point with band energies (12 atoms, 135 k-points, bands at 196 k-points): 27 s on 16 vCPUs (AMD EPYC).", "r²SCAN+rVV10 single point with density of states (12 atoms, 64 k-points, 512-point k-mesh for the density of states): 18 s on 16 vCPUs (AMD EPYC).", "r²SCAN+rVV10+SOC single point with density of states (12 atoms, 64 k-points, 512-point k-mesh for the density of states): 86 s on 16 vCPUs (AMD EPYC).", "Together these used 60 vCPU-minutes."]}}